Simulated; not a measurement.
{"formula": "SrPuF5", "space_group": "C2/c", "property": "magnetic ground state among collinear orders", "method": {"name": "r²SCAN", "program": "dft", "known_error": "On compounds of Ce, Yb and the actinides in our tests, it told rightly whether a magnet has a net moment or is an antiferromagnet in 29 of 41, and gave moments to 30 of 43 that have no magnetic order."}, "notes": ["The moments are spins alone, and a site's is that within a sphere whose radius is about 0.4 of its atom's shortest bond.", "The values with spin–orbit coupling rest on a further run, with no atom moved and the spins started along c. All the others leave it out. A small change in an actinide's spin doesn't show that the coupling matters little.", "A partly filled 5f shell has several states in r²SCAN, and a calculation can end in one that is up to 0.1 eV per atom above the lowest, with another gap and another ranking of the magnetic orders.", "The moments on plutonium are the spins alone, without the orbital moment, which opposes the spin and is usually as large or larger. The real moments on plutonium, and their order, may be quite different, or they may vanish. With five 5f electrons plutonium's real moment is about 1 μB at most, and with six it is zero, so a larger spin here doesn't mean a larger real moment.", "r²SCAN puts the filled 5f levels of plutonium too high and the empty ones too low, so the real gap may be much wider than r²SCAN's, as it was by 1.5 to 2 eV in our tests of three dioxides."], "caution": "Some of these results are doubtful; see the notes after them.", "structure": {"cell": {"a": 4.361, "b": 16.128, "c": 5.84, "beta": 92.18}, "sites": [["Sr", "4e", 0, 0.1807, 0.25], ["Pu", "4e", 0, 0.423, 0.25], ["F", "4e", 0, 0.8672, 0.25], ["F", "8f", 0.0101, 0.3074, 0.9957], ["F", "8f", 0.2428, 0.4566, 0.609]], "relaxed_in": "r²SCAN", "starting_structure": "a calculated one, made by putting other elements into a structure from the Materials Project or the Crystallography Open Database and relaxing it with the learned potential PET-OMat"}, "values": {"magnetic_order": "antiferromagnetic", "kind_of_order_is_decided_in_this_method": true, "net_moment_μB_per_formula_unit": 0.0, "site_moments_μB": {"Pu": [4.45, -4.45]}, "with_spin_orbit": {"sizes_of_spin_moments_μB": {"Pu": 4.28}}, "without_it_on_the_same_k_points": {"sizes_of_spin_moments_μB": {"Pu": 4.45}}}, "ground_state": {"method": "r²SCAN", "program": "dft", "energy_above_hull_meV_per_atom": 61}, "notes_on_the_results": {"notes": ["By their coarse meshes of k-points, the list's energies can be several meV off.", "Spins are opposed in all of the Pu–Pu pairs at 3.83 Å and in none at 4.36 Å. The spins form alternating (001) layers, 2.9 Å apart.", "This is the lowest state found from nine collinear starts. The list's distances and energies, per Pu, are from rougher runs with fewer k-points, on the structure relaxed from parallel spins. With the two compared states relaxed and with the full k-points, this state lies 8.4 meV per Pu below parallel spins. The order that is lowest in the list has no final run to set against this one, so the pattern of the opposed spins is in doubt. The list leaves out further states, from +2.9 up.", "This order ends lower than in the list, after a relaxation that shifts atoms by up to 0.07 Å."]}}